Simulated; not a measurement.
{"formula": "Li8Ta2O9", "space_group": "P-1", "property": "point defect", "of": {"defect": "interstitial H"}, "method": {"name": "DD-RSH-CAM supercell at one k-point, with the atoms held where r²SCAN left them after a search in PBEsol, and corrected for its size", "program": "VASP 6.6.1, with our DFT code for the band gap and the permittivities, and pydefect 0.10.1 for the correction", "known_error": "Hydrogen's levels were 0.13 eV from measured ones on average in eight semiconductors, though in wide gaps it came out deep where a shallow state is also seen."}, "notes": ["Charges from +1 to −1 were calculated, in a supercell of 152 atoms whose images lie 8.8 Å apart. There, at one mean-value k-point, away from Γ, VASP relaxed ten defect structures with PBEsol, and then, with r²SCAN, the best at each charge that the defect held. A relaxation stops, often at its first step in the second functional, once it is predicted to gain under 4 meV more in the first or 8 meV in the second, and that gain is counted. One that runs out of steps may have up to 50 meV left. The size correction (after Kumagai and Oba) uses a static permittivity of 15.5 to 18.0 by axis.", "The exact exchange is cut off at 7.0 Å, the radius of a sphere of the supercell's volume, but the nearest images lie only 8.8 Å apart. A bond's or an ion's electrons spread over an Å or two, so they partly exchange with their own copies, which lowers the valence band, and can put a level in DD-RSH-CAM too high in the gap by perhaps 0.2 eV.", "Only its likeliest places were calculated, so a lower one may have been missed.", "The remaining notes are on the crystal's structure and ground state.", "In a wide-gap oxide of Ti, V, Nb, Ta, Mo or W, the gap in r²SCAN is typically 0 to 15% below the measured edge of absorption, by our tests."], "caution": "Some of these results are doubtful; see the notes after them.", "structure": {"cell": {"a": 5.846, "b": 8.753, "c": 15.172, "alpha": 87.21, "beta": 79.21, "gamma": 70.63}, "sites": [["Li", "2i", 0.0259, 0.1259, 0.0415], ["Li", "2i", 0.0695, 0.6217, 0.4637], ["Li", "2i", 0.0909, 0.878, 0.7354], ["Li", "2i", 0.0976, 0.4095, 0.1404], ["Li", "2i", 0.1726, 0.6242, 0.237], ["Li", "2i", 0.1753, 0.8704, 0.5369], ["Li", "2i", 0.2061, 0.3729, 0.9603], ["Li", "2i", 0.242, 0.9095, 0.3479], ["Li", "2i", 0.287, 0.6269, 0.0493], ["Li", "2i", 0.2897, 0.3757, 0.764], ["Li", "2i", 0.3292, 0.1295, 0.4459], ["Li", "2i", 0.3716, 0.8388, 0.1587], ["Li", "2i", 0.4188, 0.379, 0.5219], ["Li", "2i", 0.4405, 0.877, 0.9794], ["Li", "2i", 0.4481, 0.1237, 0.2623], ["Li", "2i", 0.4727, 0.6602, 0.6468], ["Ta", "2i", 0.0077, 0.375, 0.3487], ["Ta", "2i", 0.1403, 0.1231, 0.8558], ["Ta", "2i", 0.2427, 0.129, 0.6391], ["Ta", "2i", 0.391, 0.6254, 0.8543], ["O", "2i", 0.0223, 0.355, 0.857], ["O", "2i", 0.0361, 0.1384, 0.5549], ["O", "2i", 0.0408, 0.874, 0.2524], ["O", "2i", 0.1021, 0.3766, 0.6591], ["O", "2i", 0.1005, 0.6351, 0.9401], ["O", "2i", 0.1304, 0.1434, 0.3433], ["O", "2i", 0.1459, 0.8889, 0.0632], ["O", "2i", 0.194, 0.6238, 0.7496], ["O", "2i", 0.205, 0.3852, 0.4359], ["O", "2i", 0.2641, 0.8733, 0.8414], ["O", "2i", 0.277, 0.6128, 0.5605], ["O", "2i", 0.3088, 0.3724, 0.247], ["O", "2i", 0.3413, 0.1117, 0.9426], ["O", "2i", 0.3591, 0.8968, 0.6425], ["O", "2i", 0.4217, 0.1255, 0.7501], ["O", "2i", 0.4231, 0.3627, 0.0569], ["O", "2i", 0.4753, 0.8556, 0.441], ["O", "2i", 0.4886, 0.6056, 0.1559]], "relaxed_in": "r²SCAN", "starting_structure": "a guess, made by putting other elements into another crystal's structure, and relaxing or resizing it with learned potentials"}, "values": {"stable_charges": null, "transition_levels": null}, "ground_state": {"method": "r²SCAN", "program": "our DFT code", "energy_above_hull_meV_per_atom": 0, "magnetic_order": "none"}, "notes_on_the_results": {"notes": ["VASP then ran DD-RSH-CAM on four of the defect's structures and on the perfect cell, with the atoms held. Those are the states that were stable in r²SCAN or might become so, and the hybrid hasn't tested any other charge. The valence-band top is the perfect cell's highest level, moved by r²SCAN's step from its k-point to the true top, and the gap of 7.4 eV is DD-RSH-CAM's by our DFT code. These values leave out spin–orbit coupling, which narrows the ground state's gap by 0.03 eV. DD-RSH-CAM's share of exact exchange falls from 100% at short range to 29% at long range, which is the inverse of the crystal's electronic permittivity, and is half way between at 0.4 Å. Where a band edge is made of d levels whose shell isn't full, DD-RSH-CAM's gap can be far too wide: by 1 to 3 eV in the monoxides from MnO to NiO (Liu et al., 2020, J. Phys.: Condens. Matter 32, 015502). In our tests it is 0.7 eV too wide in TiO₂, whose shell is empty, and in LiCoO₂, whose cobalt has no moment, it is 6.5 eV where HSE06 gives 4.2.", "Its levels in DD-RSH-CAM aren't settled, since the exact exchange reaches too far for a supercell of this shape.", "Counting from the valence-band top, the study from r²SCAN's energies, in HSE06's gap of 5.6 eV, has (+1/−1) at 3.44 eV. That puts (+1/−1) 2.12 eV below HSE06's conduction-band bottom.", "These further numbers aren't settled. By DD-RSH-CAM's own states, at +1, 0 and −1, (+1/−1) lies 2.51 eV below the conduction-band bottom, and the metastable (+1/0) lies 1.17 eV below the conduction-band bottom."]}, "run_times": {"this_property": ["Our DFT code, r²SCAN DFPT permittivity and Born charges with their ground state (76 atoms, 16 k-points, further k-points of its own for the field's response): 65 s on 16 vCPUs (AMD EPYC).", "Our DFT code, RPA@r²SCAN dielectric matrix at one q-point with its ground state (76 atoms, 2 k-points, 3,001 empty bands, 100 eV screening cutoff): 5.1 min on 16 vCPUs (AMD EPYC).", "Our DFT code, DD-RSH-CAM single point (76 atoms, 12 k-points): 5.6 min on 32 vCPUs (AMD EPYC).", "Our DFT code, DD-RSH-CAM's screened stand-in single point with band energies (76 atoms, 12 k-points, bands at 6 k-points): 12 min on 32 vCPUs (AMD EPYC).", "Our DFT code, r²SCAN single point (76 atoms, 16 k-points): 16 s on 16 vCPUs (AMD EPYC).", "Our DFT code, HSE06 single point with band energies (76 atoms, 12 k-points, bands at 6 k-points): 6.6 min on 32 vCPUs (AMD EPYC).", "Our DFT code, r²SCAN single point with band energies (76 atoms, 30 k-points, bands at 4 k-points): 20 s on 16 vCPUs (AMD EPYC).", "Our DFT code, r²SCAN DFPT Γ-point phonons, permittivity and Born charges with their ground state (76 atoms, 16 k-points, further k-points of its own for the field's response): 7.3 min on 16 vCPUs (AMD EPYC).", "pydefect, finite-size charge corrections, 16 runs: 2 to 7 s each on 4 vCPUs, summing to 53 s.", "Its runs, timed or not, include those on the perfect crystal, and the semilocal search for the defect's structures."]}}